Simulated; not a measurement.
{"formula": "Ag2CdO4", "space_group": "I4_1/a", "property": "point defect", "of": {"defect": "Li on Cd's site"}, "method": {"name": "HSE06 supercell at one k-point, with the atoms held where r²SCAN left them after a search in PBEsol, and corrected for its size", "program": "VASP 6.6.1, with our DFT code for the band gap and the permittivities, and pydefect 0.10.1 for the correction", "known_error": "Only two deep acceptors' levels were checked, which were 0.06 and 0.13 eV deeper than measured."}, "notes": ["Charges from +3 to −1 were calculated, in a supercell of 70 atoms whose images lie 10.0 Å apart. There, at one mean-value k-point, away from Γ, VASP relaxed 17 defect structures with PBEsol, and then, with r²SCAN, the best at each charge that the defect held. A relaxation stops, often at its first step in the second functional, once it is predicted to gain under 4 meV more in the first or 8 meV in the second, and that gain is counted. One that runs out of steps may have up to 50 meV left. The size correction (after Kumagai and Oba) uses a static permittivity of 11.9 to 16.8 by axis.", "This Li has no valence electron left to give once the defect's charge is −1, so at +1 the further holes are on the host's atoms. Only the nearest neighbours are listed, so longer bonds may be left out.", "The remaining notes are on the crystal's structure and ground state.", "The gap of an oxide of Zn, Cd, In or tetravalent Sn in r²SCAN is often half the real one."], "caution": "Some of these results are doubtful; see the notes after them.", "values": {"host_band_gap_eV": 2.15, "stable_charges": [1, -1], "further_charges_may_be_stable": true, "transition_levels": [{"charges": "+1/-1", "above_valence_band_eV": 0.64, "below_conduction_band_eV": 1.51}]}, "structure": {"origin_choice": 2, "cell": {"a": 5.874, "c": 10.033}, "sites": [["Ag", "8c", 0, 0, 0], ["Cd", "4b", 0, 0.25, 0.625], ["O", "16f", 0.1541, 0.0503, 0.8245]], "relaxed_in": "r²SCAN", "starting_structure": "a guess, made by putting other elements into another crystal's structure, and relaxing or resizing it with learned potentials"}, "ground_state": {"method": "r²SCAN", "program": "our DFT code", "energy_above_hull_meV_per_atom": 0, "magnetic_order": "none"}, "notes_on_the_results": {"notes": ["VASP then ran HSE06 on four of the defect's structures and on the perfect cell, with the atoms held. Those are the states that were stable in r²SCAN or might become so, and the hybrid hasn't tested any other charge. The valence-band top is the perfect cell's highest level, moved by r²SCAN's step from its k-point to the true top, and the gap of 2.2 eV is HSE06's by our DFT code.", "As the Fermi level rises through the gap, the defect's charge goes from +1 to −1. (+1/−1) lies 0.64 eV above the valence-band top and 1.51 eV below the conduction-band bottom. It takes more than one electron at once, but there the charge 0 lies 0.01 eV higher, so near that a negative U isn't shown.", "Counting from the valence-band top, the study from r²SCAN's energies, in the same gap, has (+1/−1) at 0.65 eV.", "At a charge of −1, it has 7 O at 2.26 to 2.68 Å, where Cd had 8 O at 2.40 to 2.49 Å (of which 1 O is now 2.78 Å away), and lies 0.3 Å off the site. At a charge of +1, it has 6 O at 2.02 to 2.58 Å, where Cd had 8 O at 2.40 to 2.49 Å (of which 2 O are now 2.85 Å away), and lies 0.5 Å off the site, and one O atom has moved 1.0 Å towards the defect's site, and two O have formed a bond of 1.46 Å.", "At a charge of +1, HSE06 leaves a force of 1.6 eV/Å, net of any in the perfect cell, on an atom, so that state might gain up to some tenths of an eV by relaxing."]}, "run_times": {"this_property": ["Our DFT code, r²SCAN single point (14 atoms, 4×4×4 k-mesh): 5 s on 4 vCPUs (AMD EPYC).", "Our DFT code, HSE06 single point with band energies (14 atoms, 5×5×5 k-mesh, bands at 2 k-points): 81 s on 16 vCPUs (AMD EPYC).", "Our DFT code, r²SCAN single point with band energies (14 atoms, 5×5×5 k-mesh, bands at 4 k-points): 9 s on 4 vCPUs (AMD EPYC).", "Our DFT code, r²SCAN DFPT Γ-point phonons, permittivity and Born charges with their ground state (14 atoms, 128 k-points, further k-points of its own for the field's response): 59 s on 16 vCPUs (AMD EPYC).", "pydefect, finite-size charge corrections, 29 runs: 2 to 4 s each on 4 vCPUs, summing to 69 s.", "Its runs, timed or not, include those on the perfect crystal, and the semilocal search for the defect's structures."]}}